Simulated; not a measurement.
{"formula": "TlBaAsS4", "space_group": "P2_1/m", "property": "Bader charges", "method": {"name": "r²SCAN+rVV10, with Bader's analysis of the density", "program": "our DFT code", "known_error": "In our tests on over 100 crystals, our DFT code's and VASP's mean charges of an element differed by 0.01 e in the median, and by about 0.3 e at most, in perchlorates, where our DFT code's match a calculation with all the electrons."}, "notes": ["Sites are numbered by element in the order of the structure's list, and are given only where an element's atoms differ by 0.05 e or more.", "A Bader charge is not an oxidation state: in a salt it's usually smaller, and in an alloy it also counts how the atoms share the space.", "Our own script averages the atoms' charges, and gives any maximum of the density on a bond between two like atoms of a non-metal or metalloid to those atoms.", "The values leave out spin–orbit coupling.", "The remaining notes are on the crystal's structure and ground state.", "The gap in r²SCAN+rVV10 is typically 20 to 30% too narrow, by our tests."], "structure": {"cell": {"a": 6.754, "b": 6.775, "c": 8.832, "beta": 107.85}, "sites": [["Tl", "2e", 0.2071, 0.25, 0.4212], ["Ba", "2e", 0.2776, 0.25, 0.9601], ["As", "2e", 0.6887, 0.25, 0.7764], ["S", "2e", 0.8371, 0.25, 0.0358], ["S", "2e", 0.9062, 0.25, 0.6434], ["S", "4f", 0.5159, 0.0042, 0.2766]], "relaxed_in": "r²SCAN+rVV10", "starting_structure": "a calculated one from the Alexandria database"}, "values": {"mean_charges_e": {"Tl": 0.67, "Ba": 1.51, "As": 1.16, "S": -0.84}, "charges_of_unlike_sites_e": {"S1": -0.92, "S2": -0.8, "S3": -0.82}, "mean_basin_volumes_Å3": {"Tl": 30.8, "Ba": 26.3, "As": 13.8, "S": 30.4}}, "ground_state": {"method": "r²SCAN+rVV10", "program": "our DFT code", "energy_above_hull_meV_per_atom": 3, "magnetic_order": "none"}, "run_times": {"this_property": ["Our DFT code, r²SCAN+rVV10 single point with Bader charges (14 atoms, 96 k-points): 7 s on 16 vCPUs (AMD EPYC)."]}}